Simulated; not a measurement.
{"formula": "SrCo12B6", "space_group": "R-3m", "property": "plasma frequency and Fermi velocity", "method": {"name": "r²SCAN", "program": "The DFT code and BoltzTraP2 26.3.1", "known_error": "In our tests on 28 metals, its plasma frequencies missed the measured ones by 13% in the median and were mostly too high, most of all in the magnets Fe and FeSn, at 1.7 and 2.6 times the measured."}, "notes": ["BoltzTraP2 interpolated the bands from 358 irreducible k-points. The sums over the Fermi surface are at 300 K, without spin–orbit coupling. The plasma frequency is Drude's, unscreened. All electrons are taken to have one mean free path λ, which isn't calculated. Correlations that make electrons heavier are left out.", "These are the figures of the magnetic order that is given, and can change much with that order.", "The remaining notes are on the crystal's structure and ground state.", "r²SCAN puts the magnetic metals Cr, Fe and Co too low in energy beside many of their compounds, so one that has been made can seem unstable, most of all where that element is among its competing phases.", "r²SCAN can give a metal moments that are too large, or that the real one lacks, and can choose the wrong order."], "values": {"plasma_frequency_eV": 2.57, "rms_fermi_velocity_1e5_m_per_s": 2.49, "resistivity_times_mean_free_path_1e-16_ohm_m2": 22.6, "lowest_plasma_frequency_eV": 2.04, "highest_plasma_frequency_eV": 2.8, "resistivity_times_mean_free_path_along_best_axis_1e-16_ohm_m2": 20.0, "resistivity_times_mean_free_path_along_worst_axis_1e-16_ohm_m2": 30.2, "spin_polarisation_of_current_percent": 82}, "structure": {"cell": {"a": 9.418, "c": 7.434}, "sites": [["Sr", "3a", 0, 0, 0], ["Co", "18g", 0.3669, 0, 0.5], ["Co", "18h", 0.0924, 0.9076, 0.3722], ["B", "18h", 0.1471, 0.8529, 0.6234]], "relaxed_in": "r²SCAN", "starting_structure": "a calculated one from the Alexandria database"}, "ground_state": {"method": "r²SCAN", "program": "dft", "energy_above_hull_meV_per_atom": 22, "magnetic_order": "ferromagnetic"}, "notes_on_the_results": {"notes": ["The plasma frequency is 2.80 eV in the ab plane and 2.04 along c, with a root mean square of 2.57.", "The resistivity times λ is 20.0 × 10⁻¹⁶ Ω m² in the ab plane and 30.2 along c, with a harmonic mean of 22.6.", "The mean plasma frequency is 2.45 eV for the majority spin and 0.78 eV for the minority spin, which add in squares. In these sums the two spins have 0.20 and 0.20 states per eV and atom, with root-mean-square velocities of 3.37 and 1.07 × 10⁵ m/s. With one relaxation time, the current's spin polarisation is 82%, in favour of the majority spin."]}, "run_times": {"this_property": ["r²SCAN single point with band energies, 6 runs (19 atoms, 1,024 k-points, spin-polarised): from 44 s (bands at 55 k-points) to 1.7 min (bands at 320 k-points) on 16 vCPUs (AMD EPYC), summing to 6.6 min.", "BoltzTraP2, band interpolation and Boltzmann transport, 3 runs (19 atoms): from 6 s (24 bands, 55 irreducible k-points) to 8 s (25 bands, 358 irreducible k-points) on 4 vCPUs (AMD EPYC), summing to 20 s.", "Together these used 1.8 vCPU-hours."]}}